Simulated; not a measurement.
{"material": "amorphous Si₆₅Y₂₇Al₈ oxide", "nominal_atomic_percent": {"Al": 2.83, "O": 64.6, "Si": 23.01, "Y": 9.56}, "how_its_cells_were_made": "The learned potential PET-MAD-S 1.6 cooled 6 melts of about 98 atoms (starting temperature 3800 to 4500 K) at 84 to 98 K/ps, with its pressure corrected to DFT's, to 45% of their starting temperature, and then to 300 K in a few ps. VASP, in r²SCAN+rVV10 without spin, then relaxed each glass's atoms and volume at 0 K. Springs kept the hot anions from pairing. So fast a quench leaves more disorder than a real glass has, and the composition may really crystallise or unmix.", "cells": 6, "density": {"method": "The volume that VASP's r²SCAN+rVV10 gave after the learned potential's quench.", "known_error": "It was 4% from the measured density (root mean square) in 45 oxide glasses and dense films.", "g_per_cm3": 3.18}, "thermal_conductivity": {"method": "Calculated by the harmonic theory of Allen and Feldman, in r²SCAN+rVV10 without spin, by our plane-wave PAW DFT code. That relaxed each cell's atoms again at its volume, to 0.003 eV/Å, and found its force constants by perturbation theory, at 500 eV and Γ. They were interpolated to 4×4×4 wavevectors, with the long-ranged forces of the Born charges. A mode's diffusivity sums its couplings to the others by the heat flux, and we gave that sum's delta function a Gaussian's standard deviation of 1.4 to 1.5 meV, which is four spacings of the lower half of the modes. The modes have Bose–Einstein statistics, and the structure is frozen at every temperature. Anharmonicity, the long free paths of sound waves, any electrons' heat and a film's interfaces are left out.", "known_error": "It usually reads low, and it failed its check on films. For about 55 bulk oxide glasses at room temperature, it gave a median 0.8 of the measured value, and 0.65 to 1.1 for eight in ten. About a quarter of those were measured as diffusivities, which we multiplied by our own heat capacities. For 19 oxide and nitride films the median was 0.8 too, but that range was 0.5 to 1.6, and it predicted the changes between one laboratory's films no better than assuming none. In–Zn and In–Ga–Zn oxides read 0.45 to 0.75, and no oxide of Hf or Zr could be checked. Other temperatures are nearly unchecked, and the cold values can be much lower still, as Si₃N₄'s was at 100 K.", "numerical_tests": "In tests on three to fourteen oxide cells each, other k-points, a higher cutoff or HSE06 moved the value at 300 K by under 2%. Twice the atoms moved Al₂O₃'s by 2%, and SiO₂'s by −1 ± 8%. VASP's force constants, with our own sum, agreed within 3% in two cells.", "at_300_k_w_per_m_k": 0.749, "its_standard_error_over_the_cells": 0.02, "by_cell_at_300_k_w_per_m_k": {"1": 0.72, "2": 0.797, "3": 0.752, "4": 0.729, "5": 0.691, "6": 0.805}, "thermal_diffusivity_at_300_k_mm2_per_s": 0.382, "by_temperature_w_per_m_k": {"100 K": 0.397, "150 K": 0.535, "200 K": 0.63, "250 K": 0.698, "300 K": 0.749, "400 K": 0.819, "500 K": 0.864, "600 K": 0.893}}, "minimum_thermal_conductivity": {"method": "Cahill and Pohl's formula, for comparison, with the speeds of sound from Voigt's averages of VASP's r²SCAN+rVV10 elastic constants. For those a learned potential proposed how the ions follow a strain.", "known_error": "For about 75 oxides and nitrides, the value at 300 K was a median 1.0 times the measured one, and 0.7 to 1.6 for eight in ten. Such cells' Young's moduli average about a fifth under the measured ones, so the speeds are probably a tenth low.", "longitudinal_and_transverse_speeds_km_per_s": [5.64, 3.14], "at_300_k_w_per_m_k": 1.0, "at_high_temperature_w_per_m_k": 1.2}, "thermodynamics": {"method": "Our harmonic sums over the same r²SCAN+rVV10 modes of our DFT code, at constant volume.", "known_error": "They weren't checked against measurements. They leave out anharmonicity, expansion, the glass transition and the configurational entropy.", "heat_capacity_j_per_g_k": {"100 K": 0.237, "150 K": 0.363, "200 K": 0.465, "250 K": 0.548, "300 K": 0.616, "400 K": 0.716, "500 K": 0.782, "600 K": 0.826}, "vibrational_entropy_at_300_k_j_per_k_and_mole_of_atoms": 16.0, "zero_point_energy_mev_per_atom": 92.6}, "vibrations": {"method": "Our sums over the same harmonic r²SCAN+rVV10 modes and Allen–Feldman diffusivities of our DFT code, with the cells pooled. A participation ratio is 1 where all atoms share a mode's energy equally.", "known_error": "They weren't checked against measurements. In four cells of various glasses, VASP's wavenumbers agreed within about 5 cm⁻¹ (root mean square). So small a cell describes the lowest band poorly, and overstates a localised mode's participation ratio.", "columns": ["per cent of the modes", "their mean diffusivity in mm²/s", "per cent of the conductivity at 300 K", "their mean participation ratio at Γ", "per cent of the infrared intensity at Γ, by the Born charges of every cell"], "by_wavenumber_per_cm": {"0 to 100": [6.8, 0.747, 20.4, 0.32, 0.5], "100 to 200": [14.7, 0.531, 30.4, 0.38, 2.5], "200 to 300": [13.8, 0.381, 19.0, 0.43, 4.7], "300 to 400": [12.5, 0.286, 11.6, 0.42, 6.7], "400 to 500": [11.7, 0.273, 9.0, 0.42, 10.3], "500 to 600": [7.7, 0.21, 3.9, 0.33, 5.3], "600 to 700": [4.9, 0.17, 1.6, 0.28, 4.5], "700 to 800": [5.5, 0.149, 1.3, 0.21, 5.7], "800 to 900": [3.9, 0.087, 0.4, 0.11, 10.3], "900 to 1000": [6.6, 0.135, 0.8, 0.14, 19.0], "1000 to 1100": [7.5, 0.22, 1.1, 0.18, 18.6], "1100 to 1200": [3.7, 0.251, 0.5, 0.11, 10.6], "1200 to 1300": [0.6, 0.215, 0.1, 0.03, 1.4]}}, "dielectric_response": {"method": "Perturbation theory in r²SCAN+rVV10 by our DFT code, on a shifted 2×2×2 mesh, with the ions' part from the harmonic modes at Γ. One soft mode can dominate that part in a cell, so these are medians over every cell.", "known_error": "These weren't themselves checked against measurements. In 356 oxide cells both constants were a median 2% above those of a method in VASP, whose static constant erred by about 25% against measured oxides. That one was 1.6 to 1.8 times too high for five of nine films with much La or Zr, and only 0.4 to 0.6 of the four highest measured constants, those of Nb₂O₅, SrTa₂O₆, LaLuO₃ and a bismuth borate.", "electronic_dielectric_constant": 2.67, "static_dielectric_constant": 7.2, "mean_born_charges_e": {"Al": 2.72, "O": -1.79, "Si": 3.22, "Y": 3.6}}, "run_times": ["r²SCAN+rVV10 relaxation, perturbation theory with a field and Allen–Feldman sums in our DFT code, 6 runs (96 to 99 atoms): 399 to 555 s each on 16 vCPUs (AMD EPYC)."]}